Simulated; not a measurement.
{"capacitor": "A film of wurtzite Al₀.₆₇Sc₀.₃₃N (0001), 8 cation planes thick, at the polar bulk's lattice, between RuO₂-ended SrRuO₃(001) electrodes", "model": "It's a periodic stack at 0 K, which starts as one domain with abrupt, coherent interfaces, though the search may move their outermost anions. One slab of the electrode joins the film's top to the next image's bottom, which shorts the capacitor. The cell's area is 82.9 Å², each plane has 9 of the film's cations, and the electrodes are strained onto it. The alloy is one ordered arrangement, with the same composition in every layer, and its rarer cations in zigzag chains of neighbours across the film, so its gap can differ from a random alloy's. Unless a change is named, the film starts stoichiometric, in whole bilayers. Polarisation is counted from the flat, layered form's, so it points to the metal-polar face.", "method": "Plane-wave PAW DFT in VASP 6.6.1 at 520 eV, with 3 irreducible k-points, Gaussian smearing of 0.15 eV and no spin. For each face the learned potential PET-MAD proposed structures, from a basin-hopping search of the registry and the outermost atoms' places, at one orientation of the electrode. Where it found several low ones, they were ranked by three DFT steps each, in a film of 6 cation planes whose middle was held as in the bulk. The whole stack's atoms and its third cell vector were then relaxed in r²SCAN+rVV10, with PET-MAD proposing the steps. Every other method is a single point on that structure. A barrier is the distance from the Fermi level to the film's band edge, extrapolated to its outermost cations along the straight line of the electrostatic potential at its middle's atoms, whose slope is the field. In a polar (001) fluorite that line is fitted with a tail from each face, which falls to 31% a plane, so its field is the one that the middle would have without the faces' distortions. r²SCAN+rVV10's edges are those of a crystal that repeats the film's middle, on a Γ-centred mesh and without spin–orbit coupling. Each other method's edges are those, moved by its difference from r²SCAN+rVV10 in the bulk. r²SCAN+rVV10, PBEsol, LDA and RPBE, whose gaps are too small, are each self-consistent in the whole stack, as is TASK, whose gap is wider. The values with HSE06's edges keep r²SCAN+rVV10's potential and Fermi level in the stack. The polarisation is the Berry phase of the crystal that repeats the middle, and the displacement field adds the electrons' response to the film's field, by PBEsol's optical permittivity. A layer's offset is null where it lacks a fifth or more of the bulk's anions. A contact is a pair within 1.2 times the sum of its covalent radii, and isn't a bond where anions lie between two metals.", "known_errors": "These ideal interfaces miss our marks against measured ones, which are rough, oxidised and full of defects. Our 52 barriers with HSE06's edges are a mean of 0.6 eV (28%) off, counting three that we couldn't calculate as wholly wrong, and their changes between electrodes 0.47 eV (94%), with 71% of signs right. In GaN the Fermi level always came out too near the valence band, by up to 1.2 eV. In our own tests, HSE06 in the whole stack differed from its edges alone by a mean of 0.15 eV, and by up to 0.7 (25%). An electrode twice as thick moved two stacks' barriers by up to 0.07 eV (3%), and Quantum ESPRESSO matched VASP's PBEsol barriers to a mean of 0.01 eV (under 1%). The barriers' changes on switching also miss our mark. Eight are a mean of 0.7 eV (130%) from measured ones, which is worse than guessing no change. SrRuO₃'s screening length on BaTiO₃ is 2.1 and 3.4 times two measured ones. An electrode twice as thick moved two stacks' changes by 0.05 eV (14 and 10%). Faces of nearly the same energy can have very different barriers, and the search can miss a lower one. Between HfO₂, Hf₀.₅Zr₀.₅O₂ and ZrO₂ on one electrode, beyond the usual shift between those films, 30% of the barriers differed by over 0.25 eV (14% of their mean), and the worst by 2.5 eV, which can reverse the change on switching. So such a difference may come from the face that was found, and not from the film or electrode.", "numerical_checks": "The relaxation took 8 DFT points, and left a largest force of 0.037 eV/Å. A finer k-mesh moves PBEsol's barriers by up to 0.002 eV (0.1% of its gap), and the voltage across the film from -1.228 to -1.229 V (by 0%). Spin moves r²SCAN+rVV10's barriers by up to 0.027 eV (0.8% of its gap), and the voltage across the film from -1.337 to -1.378 V (by 3%).", "doubts": ["The electrode is strained by up to 6.2%.", "Some of these results are doubtful; see the notes after them."], "the_film's_bulk": {"lattice": "stress-free", "atoms_in_its_cell": 12, "that_cell's_r²SCAN+rVV10_edges_A": [5.636, 5.657, 4.96], "angles_deg": [90.0, 90.0, 119.9], "gaps_eV": {"r²SCAN+rVV10": 3.28, "PBEsol": 2.8, "LDA": 2.75, "RPBE": 2.94, "TASK": 3.93, "HSE06": 4.2}, "the_polar_phase's_r²SCAN+rVV10_polarisation_across_the_film_uC_per_cm2": 106.3, "its_PBEsol_optical_permittivity": 5.7}, "the_electrodes": {"crystal": "cubic perovskite SrRuO₃", "face": "RuO₂-ended SrRuO₃(001)", "r²SCAN+rVV10_bulk_a_b_c_A": [3.919, 3.919, 3.919], "principal_strains_to_fit_the_film_percent": [6.2, 1.7], "atomic_planes": 7, "atoms_in_its_first_plane": {"Ru": 5, "O": 10}}, "on_switching": {"about": "The downward state is the upward one inverted. Each polarity has its own lowest interfaces, so these include any change in their bonding or registry, which a real electrode may not follow. The effective screening length is ε₀ times the barrier's change over the displacement field's, and is negative where that bonding outweighs the imperfect screening.", "either_electrode": {"electron_barrier_with_the_polarisation_pointing_away_less_towards_it_eV": {"r²SCAN+rVV10": 1.34, "PBEsol": 1.23, "LDA": 1.22, "RPBE": 1.25, "TASK": 1.49, "the_methods_agree_in_sign": "yes", "PBEsol_on_a_finer_k-mesh": 1.23, "r²SCAN+rVV10_with_spin": 1.38}, "r²SCAN+rVV10_effective_screening_length_A": 0.065}}, "polarised_upwards": {"outcome": "It stays polar, with 89% of the bulk's polarisation across its middle.", "between_the_outermost_cation_planes_A": 17.37, "barriers_at_the_bottom_and_top_eV": {"HSE06's edges on r²SCAN+rVV10's line-up": {"for_electrons": [3.11, 1.77], "for_holes": [0.64, 1.97]}, "r²SCAN+rVV10": {"for_electrons": [2.77, 1.43], "for_holes": [0.06, 1.4]}, "PBEsol": {"for_electrons": [2.29, 1.06], "for_holes": [0.06, 1.29]}, "LDA": {"for_electrons": [2.24, 1.02], "for_holes": [0.05, 1.27]}, "RPBE": {"for_electrons": [2.44, 1.18], "for_holes": [0.05, 1.31]}, "TASK": {"for_electrons": [3.4, 1.91], "for_holes": [0.08, 1.57]}, "PBEsol_on_a_finer_k-mesh": {"for_electrons": [2.29, 1.06], "for_holes": [0.06, 1.29]}, "r²SCAN+rVV10_with_spin": {"for_electrons": [2.79, 1.41], "for_holes": [0.05, 1.42]}}, "upward_field_in_the_film_MV_per_cm": {"r²SCAN+rVV10": -7.7, "PBEsol": -7.1, "LDA": -7.0, "RPBE": -7.2, "TASK": -8.6}, "r²SCAN+rVV10_in_the_middle": {"upward_polarisation_of_its_structure_at_no_field_uC_per_cm2": 94.9, "upward_displacement_field_uC_per_cm2": 91.1, "strain_across_the_film_percent": -1.0}, "r²SCAN+rVV10_cation_planes_from_the_bottom": {"height_A": [0.0, 2.6, 5.05, 7.51, 9.96, 12.42, 14.86, 17.37], "cations'_offset_above_their_layer's_anions_A": [0.78, 0.45, 0.44, 0.44, 0.45, 0.45, 0.44, 0.24], "that_offset_in_the_bulk_A": [0.5, 0.5, 0.5, 0.5, 0.5, 0.5, 0.5, 0.5], "states_at_the_Fermi_level_per_eV_and_cation": [0.026, 0.0036, 0.00081, 0.00016, 0.00011, 0.00053, 0.0024, 0.016], "cations'_mean_Bader_charge_e": [2.25, 2.23, 2.23, 2.23, 2.23, 2.22, 2.23, 2.23]}, "r²SCAN+rVV10_interfaces": {"bottom": {"outermost_cations_to_the_electrode's_first_plane_A": 2.56, "that_plane's_buckling_A": 0.83, "outermost_non-metals'_heights_beyond_those_cations_A": {"N": [-0.27, 0.19, 0.49, 0.51, 0.53, 0.53, 0.55, 2.26, 2.27]}, "this_face_has_reacted": "The electrode took 2 of the film's N in each cell, against 9 of its cations in a plane.", "anions_that_changed_places": "In each cell, 2 of the electrode's O changed places with the film's N. The distance to the electrode, its buckling and its charge count each where it now lies, and the other values where it came from.", "Bader_charge_of_the_electrode's_nearer_half_e_per_nm2": -0.41, "outermost_non-metals'_mean_Bader_charges_e": {"N": -1.63}, "search": "PET-MAD relaxed 192 structures, and DFT tried 3. In J/m² over the chosen one they had 0.00, 0.25, 0.48 in r²SCAN+rVV10, roughly, and 0.00, 0.32, 0.45 on PET-MAD."}, "top": {"outermost_cations_to_the_electrode's_first_plane_A": 1.87, "that_plane's_buckling_A": 0.55, "outermost_non-metals'_heights_beyond_those_cations_A": {"N": [-0.74, -0.71, -0.58, -0.5, -0.45, -0.4, -0.39, -0.28, 1.92]}, "this_face_has_reacted": "The electrode took 1 of the film's N in each cell, against 9 of its cations in a plane.", "anions_that_changed_places": "In each cell, 1 of the electrode's O changed places with the film's N. The distance to the electrode, its buckling and its charge count each where it now lies, and the other values where it came from.", "Bader_charge_of_the_electrode's_nearer_half_e_per_nm2": -5.82, "outermost_non-metals'_mean_Bader_charges_e": {"N": -2.02}, "search": "PET-MAD relaxed 192 structures, and DFT tried 4. In J/m² over the chosen one they had 0.00, 0.01, 0.11, 0.00 in r²SCAN+rVV10, roughly, and 0.00, 0.06, 0.06, 0.13 on PET-MAD."}}, "r²SCAN+rVV10_structure": {"formula": "Sc24N72Al48Ru20O55Sr15", "cell_A": [[5.636, 0.0, 0.0], [-2.818, 14.715, 0.0], [1.253, 7.145, 33.21]], "only_these_atoms_are_printed": "those from 0.7 Å inside the outermost cations' planes to 3.7 Å outside"}}, "notes_on_the_results": {"doubts": ["In this stack, the bottom electrode's plane 1, counted from the film, rearranged, with atoms 1.1 Å (rms) from its crystal's sites.", "In this stack, the top electrode's plane 1, counted from the film, rearranged, with atoms 0.8 Å (rms) from its crystal's sites.", "In this stack, the bottom face reacted in the search and isn't abrupt, as the electrode took 2 of the film's N in each cell, against 9 of its cations in a plane.", "In this stack, the top face reacted in the search and isn't abrupt, as the electrode took 1 of the film's N in each cell, against 9 of its cations in a plane.", "In this stack, in r²SCAN+rVV10 a band edge at a face is within 0.3 eV of the Fermi level or past it, so carriers may spill into the film and screen it more than they would with the true gap."]}, "run_times": ["r²SCAN+rVV10 relaxation of the film's bulk crystal in VASP (12 atoms): 1,844 s on 32 vCPUs (AMD EPYC).", "r²SCAN+rVV10, PBEsol, LDA, RPBE, TASK band edges of the film's bulk crystal in VASP (12 atoms): 82 s on 32 vCPUs (Intel Xeon).", "HSE06 band edges of the film's bulk crystal in VASP (12 atoms): 927 s on 32 vCPUs (AMD EPYC).", "r²SCAN+rVV10 Berry phases and PBEsol optical permittivity of the film's bulk crystal in VASP (12 atoms): 672 s on 32 vCPUs (AMD EPYC).", "r²SCAN+rVV10 relaxation of an electrode's bulk crystal in VASP (5 atoms): 482 s on 16 vCPUs (AMD EPYC).", "search for an interface's structure with the learned potential PET-MAD, 2 runs (162 atoms): 1,003 to 1,186 s each on 32 vCPUs (AMD EPYC).", "first relaxation of a capacitor with the learned potential PET-MAD, 7 runs (198 to 234 atoms): 21 to 51 s each on 8 vCPUs (AMD EPYC).", "r²SCAN+rVV10 relaxation of a capacitor in VASP, with steps from PET-MAD, 7 runs (198 to 234 atoms): 4,186 to 12,081 s each on 32 vCPUs (AMD EPYC, Intel Xeon).", "r²SCAN+rVV10 single point of a capacitor in VASP, with Bader charges by critic2 (234 atoms): 2,078 s on 32 vCPUs (AMD EPYC).", "PBEsol, LDA, RPBE single points of a capacitor in VASP (234 atoms): 3,584 s on 32 vCPUs (Intel Xeon).", "PBEsol single point of a capacitor in VASP (234 atoms): 2,626 s on 32 vCPUs (Intel Xeon).", "r²SCAN+rVV10 single point of a capacitor with spin in VASP (234 atoms): 8,836 s on 32 vCPUs (AMD EPYC).", "TASK single point of a capacitor in VASP (234 atoms): 3,701 s on 32 vCPUs (AMD EPYC).", "r²SCAN+rVV10 band edges and Berry phase of a crystal that repeats the film's middle in VASP (12 atoms): 136 s on 32 vCPUs (AMD EPYC)."]}